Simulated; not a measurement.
{"formula": "Tl3Sm2TmSe6", "space_group": "C2/m", "property": "relaxed structure and formation energy", "method": {"name": "r²SCAN+rVV10", "program": "our DFT code"}, "notes": ["A learned potential took the relaxation's first steps, and DFT finished it. No distortion of lower symmetry was looked for, except any that an order of spins or orbitals brings, so the crystal may be unstable against one.", "The values with spin–orbit coupling rest on a further run, with no atom moved. All the others leave it out. In our tests on six compounds, our DFT code and VASP differed by 0.01 eV per atom on average in the coupling's effect on the formation energy.", "The hull is built from a list of measured and predicted phases of these elements, in the same method. Most of those were relaxed by a learned potential and then loosely by DFT, which in a few left the potential's cell as it was.", "A label such as Tl1 counts that element's sites, in the structure's order.", "Our list of phases has no other structure of this formula, so none was compared.", "Sm and Tm are calculated as trivalent, with their 4f electrons held in the core, so those moments and levels are left out. Their PAW files are pslibrary's, regenerated with an added f projector that was set by agreement with VASP.", "Holding 4f in the core leaves false steps in formation energy from one lanthanide to the next. The energy above the hull mostly cancels these steps. A frozen 4f shell overstates the lanthanides' contraction. In our r²SCAN tests against measured cells, insulators' volumes were typically 2% too large with Pr or Nd and 1 to 2% too small with Dy to Tm, against 0.5% too large with Y, La or Lu. Sm's empty 4f level may really lie below the conduction band, and narrow the gap. Tm's empty 4f level may really lie below the conduction band, and narrow the gap.", "The gap in r²SCAN+rVV10 is typically 20 to 30% too narrow, by our tests.", "Its values with spin–orbit coupling are our DFT code's without it, plus the changes that VASP finds in r²SCAN, since our DFT code can't add it with our PAW files that hold 4f electrons in the core."], "structure": {"cell": {"a": 7.225, "b": 12.509, "c": 8.052, "beta": 107.39}, "sites": [["Tl", "2a", 0, 0, 0], ["Tl", "4g", 0, 0.3311, 0], ["Sm", "4h", 0, 0.1664, 0.5], ["Tm", "2d", 0, 0.5, 0.5], ["Se", "4i", 0.2453, 0, 0.7096], ["Se", "8j", 0.2311, 0.3377, 0.707]], "relaxed_in": "r²SCAN+rVV10", "before_relaxation": {"source": "a calculated one from the Alexandria database", "space_group": "C2/m", "cell": {"a": 7.324, "b": 12.682, "c": 8.145, "beta": 107.45}, "sites": [["Tl", "2a", 0, 0, 0], ["Tl", "4g", 0, 0.3315, 0], ["Sm", "4h", 0, 0.1665, 0.5], ["Tm", "2d", 0, 0.5, 0.5], ["Se", "4i", 0.2442, 0, 0.7074], ["Se", "8j", 0.2309, 0.3376, 0.7053]]}}, "values": {"formation_energy_eV_per_atom": -1.596, "energy_above_hull_meV_per_atom": 3, "band_gap_eV": 1.39, "gap_is_direct": false, "least_direct_gap_eV": 1.91, "density_g_per_cm3": 7.44, "volume_Å3_per_atom": 28.94, "magnetic_order_without_4f_moments": "none", "formation_energy_with_spin_orbit_eV_per_atom": -1.562, "band_gap_with_spin_orbit_eV": 1.33, "least_direct_gap_with_spin_orbit_eV": 1.73, "dimensions_of_bonding": 3, "is_polar": false, "nearest_neighbours_Å": {"Tm–Se": 2.83, "Sm–Se": 2.91, "Tl–Se": 3.27}, "neighbours": {"Tl1": "6 Se (4 at 3.27 and 2 at 3.33 Å) [TlSe₆ octahedron, angles 77 to 103°]", "Tl2": "6 Se (2 at 3.27, 2 at 3.28 and 2 at 3.33 Å) [TlSe₆ octahedron, angles 77 to 102°]", "Sm": "6 Se (4 at 2.91 and 2 at 2.92 Å) [SmSe₆ octahedron, angles 85 to 93°]", "Tm": "6 Se (4 at 2.83 and 2 at 2.84 Å) [TmSe₆ octahedron]", "Se1": "1 Tm at 2.84 Å, 2 Sm at 2.92 Å and 3 Tl (2 at 3.28 and 1 at 3.33 Å)", "Se2": "1 Tm at 2.83 Å, 2 Sm at 2.91 Å and 3 Tl (2 at 3.27 and 1 at 3.33 Å)"}, "lowest_mixture_of_other_formulas": [{"formula": "TlSmSe2", "space_group": "R-3m", "share_of_atoms": 0.667, "formation_energy_eV_per_atom": -1.599, "structure_is_from": "the Materials Project"}, {"formula": "TlTmSe2", "space_group": "R-3m", "share_of_atoms": 0.333, "formation_energy_eV_per_atom": -1.597, "structure_is_from": "the Materials Project"}], "energy_above_that_mixture_meV_per_atom": 3}, "notes_on_the_results": {"notes": ["Through its 6 Se, each Tl shares edges with 6 Tl, 4 Sm and 2 Tm, and corners with 4 Sm and 2 Tm. Through its 6 Se, Sm shares edges with 6 Tl, 3 Sm and 3 Tm, and corners with 6 Tl. Through its 6 Se, Tm shares edges with 6 Tl and 6 Sm, and corners with 6 Tl.", "The formation energy is relative to hcp Tl, rhombohedral Sm, hcp Tm (taken without spin, though weak 5d moments would lower that metal by about 25 meV per atom in r²SCAN with 4f frozen) and trigonal Se.", "No moments survive from a start with parallel spins.", "The band gap is indirect, from the zone-boundary point k = (0, 0, 0.5) to the zone-boundary point k = (0.5, 0.5, −0.5). The least direct gap lies at the zone-boundary point k = (0, 0, 0.5). Here k is in the reciprocal axes of the conventional cell.", "In VASP's r²SCAN, the gap with spin–orbit coupling is 1.38 eV, against 1.44 eV without it."], "on_the_method": {"known_error": "On compounds with a large volume per atom in our tests, it missed measured formation enthalpies by 0.06 eV per atom and volumes by 1.7% on average. Its competing phases and elements may have used any of our builds. Put on one zero, their energies agreed within 0.13 meV per atom in nine of ten, but about one magnetic run in fifty ended in another state."}}, "run_times": {"relaxation_and_ground_state": ["The learned potential PET-OMat, first guess at the structure, which DFT may not use (12 atoms): 6 s on 4 vCPUs (Intel Xeon).", "Our DFT code, r²SCAN+rVV10 single point (12 atoms, 24 k-points, spin-polarised): 43 s on 4 vCPUs (Intel Xeon).", "Our DFT code, r²SCAN+rVV10 relaxation, 2 runs (12 atoms): 10 s (24 k-points, 5 steps) and 21 s (108 k-points, 3 steps) on 16 vCPUs (Intel Xeon).", "Our DFT code, r²SCAN+rVV10 single point with band energies, 2 runs (12 atoms, 24 k-points): 7 s (bands at 77 k-points) and 21 s (bands at 56 k-points) on 16 vCPUs.", "Our DFT code, r²SCAN+rVV10 single point with band energies (12 atoms, 24 k-points, bands at 17 k-points): 39 s on 4 vCPUs (Intel Xeon)."]}}